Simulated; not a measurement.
{"formula": "CsSrScBr6", "space_group": "P-31c", "property": "relaxed structure and formation energy", "method": {"name": "r²SCAN+rVV10", "program": "dft"}, "notes": ["A learned potential took the relaxation's first steps, and DFT finished it. No distortion of lower symmetry was looked for, except any that an order of spins or orbitals brings, so the crystal may be unstable against one.", "The hull is built from a list of measured and predicted phases of these elements, in the same method. Most of those were relaxed by a learned potential and then loosely by DFT, which in a few left the potential's cell as it was.", "In our tests the cohesive energies of 22 transition metals missed by 0.4 eV per atom on average, and a compound carries its elements' errors in proportion.", "Our list of phases has no other structure of this formula, so none was compared.", "The gap of a halide in r²SCAN+rVV10 is typically 25 to 35% too narrow, by our tests."], "structure": {"cell": {"a": 7.49, "c": 14.992}, "sites": [["Cs", "2b", 0, 0, 0], ["Sr", "2c", "1/3", "2/3", 0.25], ["Sc", "2d", "2/3", "1/3", 0.25], ["Br", "12i", 0.037, 0.3922, 0.6447]], "relaxed_in": "r²SCAN+rVV10", "before_relaxation": {"source": "a calculated one from the Alexandria database", "space_group": "P-31c", "cell": {"a": 7.601, "c": 15.562}, "sites": [["Cs", "2b", 0, 0, 0], ["Sr", "2c", "1/3", "2/3", 0.25], ["Sc", "2d", "2/3", "1/3", 0.25], ["Br", "12i", 0.0378, 0.3936, 0.6482]]}}, "values": {"formation_energy_eV_per_atom": -2.107, "energy_above_hull_meV_per_atom": 70, "cohesive_energy_eV_per_atom": 3.87, "band_gap_eV": 3.94, "gap_is_direct": true, "least_direct_gap_eV": 3.94, "density_g_per_cm3": 3.4, "volume_Å3_per_atom": 40.47, "magnetic_order": "none", "dimensions_of_bonding": 3, "is_polar": false, "nearest_neighbours_Å": {"Sc–Br": 2.66, "Sr–Br": 3.03, "Cs–Br": 3.55}, "neighbours": {"Cs": "6 Br at 3.55 Å [CsBr₆ octahedron, angles 87 to 93°]", "Sr": "6 Br at 3.03 Å [SrBr₆ octahedron, angles 75 to 96°]", "Sc": "6 Br at 2.66 Å [ScBr₆ octahedron, angles 87 to 96°]", "Br": "1 Sc at 2.66 Å, 1 Sr at 3.03 Å and 1 Cs at 3.55 Å"}, "lowest_mixture_of_other_formulas": [{"formula": "Cs3Sc2Br9", "space_group": "P6_3/mmc", "share_of_atoms": 0.518, "formation_energy_eV_per_atom": -2.08, "structure_is_from": "the Materials Project"}, {"formula": "SrBr2", "space_group": "P4/n", "share_of_atoms": 0.333, "formation_energy_eV_per_atom": -2.424, "structure_is_from": "the Materials Project"}, {"formula": "ScBr3", "space_group": "R-3", "share_of_atoms": 0.148, "formation_energy_eV_per_atom": -1.954, "structure_is_by_analogy": true}], "energy_above_that_mixture_meV_per_atom": 70}, "notes_on_the_results": {"notes": ["Through its 6 Br, Sr shares edges with 3 Sc. Through its 6 Br, Sc shares edges with 3 Sr. That count leaves out Cs.", "The formation energy is relative to bcc Cs, fcc Sr (ferromagnetic in r²SCAN+rVV10, unlike the real metal; the moments lower that metal by about 8 meV per Sr atom), hcp Sc (ferromagnetic in r²SCAN+rVV10, unlike the real metal; the moments lower that metal by about 40 meV per Sc atom) and solid Br₂.", "No moments survive from a start with parallel spins.", "The band gap is direct, at M."], "on_the_method": {"known_error": "On compounds with a large volume per atom in our tests, it missed measured formation enthalpies by 0.06 eV per atom and volumes by 1.7% on average. Its competing phases and elements may have used any of our builds. Put on one zero, their energies agreed within 0.13 meV per atom in nine of ten, but about one magnetic run in fifty ended in another state."}}, "run_times": {"relaxation_and_ground_state": ["The learned potential PET-MAD, first guess at the structure, which DFT may not use (18 atoms): 9 s on 4 vCPUs (AMD EPYC).", "r²SCAN+rVV10 single point (18 atoms, 18 k-points, spin-polarised): 38 s on 4 vCPUs (Intel Xeon).", "r²SCAN+rVV10 relaxation, 3 runs (18 atoms): from 5 s (75 k-points, 2 steps) to 9 s (18 k-points, 2 steps) on 16 vCPUs, summing to 23 s.", "r²SCAN+rVV10 single point with band energies, 3 runs (18 atoms, 18 k-points): from 11 s (bands at 11 k-points) to 15 s (bands at 30 k-points) on 16 vCPUs, summing to 39 s.", "Together these used 20 vCPU-minutes."]}}